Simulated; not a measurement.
{"series": "Wet etching by water, with 3 further water molecules: Si(SiH₃)(OH)R–SiH₃", "what_changes": "the group R on the centre", "about": "These values are gathered from the members' own records, and the series may have further members that aren't given here. A pair of members is compared in the methods that have both. The methods disagree on it if two put it in opposite orders, each by more than any stated margin, and it's otherwise too close to tell if one is within that margin. Signs are counted likewise. A percentage is null where the mean size is within the margin. Agreement between methods doesn't show that they're right.", "quantities": [{"quantity": "the free-energy barrier at 25 °C, in kJ/mol, as the largest rise from the separate reactants, their complex or an intermediate", "methods_and_checks": ["Each cluster is a free molecule, whose name gives the bond that breaks after a dash, or as atoms 1 and 2 of its SMILES, and one step's rate isn't a film's etch rate. The functionals' values are def2-TZVPD single points by PySCF 2.15.1, in SMD water unless another continuum is named, on B3LYP-D4's structures, which a learned potential proposed, and with B3LYP-D4's vibrations. Any CCSD(T) is Psi4 1.11's DLPNO, with MP2's correction to the basis limit and ωB97M-V's solvation. The separate reactants are the cluster alone, and the etchant with its waters, each at 1 mol/L but for water, which is pure. Every method's barrier is along the path whose top is the lowest found by ωB97M-V, though it may start from a minimum beside that path, and every method's highest free energy is on that same path, which needn't be the lowest by the other methods. These calculations missed their check against measurements. ωB97M-V's barriers are 13 kJ/mol (17%) off on average for molecules in water, and order 49 of 53 clearly different pairs rightly, but its differences are about as far off as the measured ones are large. Against films' etch rates it's 27 kJ/mol (30%) off for Si, Ge and their compounds, and 44 (54%) too low for metals' oxides. It orders only 24 of 35 clear pairs of films rightly, and wrongly makes nitride faster than silica in dilute HF, and Ge slower than Si in H₂O₂."], "members": [{"member": "Si(SiH₃)₂(OH)–SiH₃", "note": "Associative.", "ωB97M-V": 105.1, "PBE0-D3(BJ)": 104.5, "r²SCAN-D4": 101.2, "LC-ωPBE-D3(BJ)": 119.3, "CCSD(T)": 119.2, "ωB97M-V in C-PCM": 115.5}, {"member": "Si(GeH₃)(SiH₃)(OH)–SiH₃", "note": "Direct.", "ωB97M-V": 108.0, "PBE0-D3(BJ)": 109.4, "r²SCAN-D4": 107.3, "LC-ωPBE-D3(BJ)": 122.9, "ωB97M-V in C-PCM": 120.9}, {"member": "Si(SiH₃)(SnH₃)(OH)–SiH₃", "note": "Direct.", "ωB97M-V": 115.9, "PBE0-D3(BJ)": 116.2, "r²SCAN-D4": 113.5, "LC-ωPBE-D3(BJ)": 129.1, "ωB97M-V in C-PCM": 128.4}, {"member": "Si(SiH₃)(CH₃)(OH)–SiH₃", "note": "Direct.", "ωB97M-V": 106.0, "PBE0-D3(BJ)": 105.6, "r²SCAN-D4": 103.5, "LC-ωPBE-D3(BJ)": 119.9, "CCSD(T)": 120.5, "ωB97M-V in C-PCM": 115.8}, {"member": "Si(SiH₃)(NH₂)(OH)–SiH₃", "note": "Associative.", "ωB97M-V": 72.7, "PBE0-D3(BJ)": 63.8, "r²SCAN-D4": 56.8, "LC-ωPBE-D3(BJ)": 66.7, "CCSD(T)": 83.1, "ωB97M-V in C-PCM": 77.3}, {"member": "Si(OSiH₃)(SiH₃)(OH)–SiH₃", "note": "Associative.", "ωB97M-V": 87.7, "PBE0-D3(BJ)": 82.4, "r²SCAN-D4": 77.5, "LC-ωPBE-D3(BJ)": 97.4, "ωB97M-V in C-PCM": 97.6}, {"member": "Si(BH₃⁻)(SiH₃)(OH)–SiH₃", "note": "Direct.", "ωB97M-V": 110.2, "PBE0-D3(BJ)": 114.2, "r²SCAN-D4": 113.3, "LC-ωPBE-D3(BJ)": 126.5, "CCSD(T)": 124.7, "ωB97M-V in C-PCM": 111.8}, {"member": "Si(SiH₃)(PH₂)(OH)–SiH₃", "note": "Associative.", "ωB97M-V": 108.9, "PBE0-D3(BJ)": 105.1, "r²SCAN-D4": 104.0, "LC-ωPBE-D3(BJ)": 121.5, "CCSD(T)": 122.5, "ωB97M-V in C-PCM": 117.7}, {"member": "Si(AsH₂)(SiH₃)(OH)–SiH₃", "note": "Direct.", "ωB97M-V": 109.0, "PBE0-D3(BJ)": 107.6, "r²SCAN-D4": 105.9, "LC-ωPBE-D3(BJ)": 122.4, "ωB97M-V in C-PCM": 119.9}], "agreement": {"margin": 4.0, "all methods": {"on_each_member's_sign": {"agree": 9, "disagree": 0}, "on_each_pair's_order": {"agree": 20, "disagree": 3, "too_close_to_tell": 13}}, "PBE0-D3(BJ) against ωB97M-V": {"on_each_member's_sign": {"agree": 9, "disagree": 0}, "on_each_pair's_order": {"agree": 22, "disagree": 0, "too_close_to_tell": 14}, "mean_difference": -1.63, "mean_absolute_difference_as_percent_of_the_mean_size": 2.8, "mean_absolute_difference_in_changes_between_members_as_percent_of_their_mean_size": 32.2}, "r²SCAN-D4 against ωB97M-V": {"on_each_member's_sign": {"agree": 9, "disagree": 0}, "on_each_pair's_order": {"agree": 22, "disagree": 0, "too_close_to_tell": 14}, "mean_difference": -4.5, "mean_absolute_difference_as_percent_of_the_mean_size": 5.1, "mean_absolute_difference_in_changes_between_members_as_percent_of_their_mean_size": 44.2}, "LC-ωPBE-D3(BJ) against ωB97M-V": {"on_each_member's_sign": {"agree": 9, "disagree": 0}, "on_each_pair's_order": {"agree": 22, "disagree": 0, "too_close_to_tell": 14}, "mean_difference": 11.4, "mean_absolute_difference_as_percent_of_the_mean_size": 12.4, "mean_absolute_difference_in_changes_between_members_as_percent_of_their_mean_size": 43.3}, "ωB97M-V in C-PCM against ωB97M-V": {"on_each_member's_sign": {"agree": 9, "disagree": 0}, "on_each_pair's_order": {"agree": 21, "disagree": 0, "too_close_to_tell": 15}, "mean_difference": 9.04, "mean_absolute_difference_as_percent_of_the_mean_size": 8.8, "mean_absolute_difference_in_changes_between_members_as_percent_of_their_mean_size": 29.4}, "CCSD(T) against ωB97M-V": {"on_each_member's_sign": {"agree": 5, "disagree": 0}, "on_each_pair's_order": {"agree": 6, "disagree": 0, "too_close_to_tell": 4}, "mean_difference": 13.4, "mean_absolute_difference_as_percent_of_the_mean_size": 13.3, "mean_absolute_difference_in_changes_between_members_as_percent_of_their_mean_size": 11.5}}}, {"quantity": "the path's highest free energy above the separate reactants at 25 °C, in kJ/mol", "methods_and_checks": ["Each cluster is a free molecule, whose name gives the bond that breaks after a dash, or as atoms 1 and 2 of its SMILES, and one step's rate isn't a film's etch rate. The functionals' values are def2-TZVPD single points by PySCF 2.15.1, in SMD water unless another continuum is named, on B3LYP-D4's structures, which a learned potential proposed, and with B3LYP-D4's vibrations. Any CCSD(T) is Psi4 1.11's DLPNO, with MP2's correction to the basis limit and ωB97M-V's solvation. The separate reactants are the cluster alone, and the etchant with its waters, each at 1 mol/L but for water, which is pure. Every method's barrier is along the path whose top is the lowest found by ωB97M-V, though it may start from a minimum beside that path, and every method's highest free energy is on that same path, which needn't be the lowest by the other methods. These calculations missed their check against measurements. ωB97M-V's barriers are 13 kJ/mol (17%) off on average for molecules in water, and order 49 of 53 clearly different pairs rightly, but its differences are about as far off as the measured ones are large. Against films' etch rates it's 27 kJ/mol (30%) off for Si, Ge and their compounds, and 44 (54%) too low for metals' oxides. It orders only 24 of 35 clear pairs of films rightly, and wrongly makes nitride faster than silica in dilute HF, and Ge slower than Si in H₂O₂."], "members": [{"member": "Si(SiH₃)₂(OH)–SiH₃", "ωB97M-V": 105.1, "PBE0-D3(BJ)": 104.5, "r²SCAN-D4": 101.2, "LC-ωPBE-D3(BJ)": 119.3, "CCSD(T)": 119.2, "ωB97M-V in C-PCM": 115.5}, {"member": "Si(GeH₃)(SiH₃)(OH)–SiH₃", "ωB97M-V": 108.0, "PBE0-D3(BJ)": 109.4, "r²SCAN-D4": 107.3, "LC-ωPBE-D3(BJ)": 122.9, "ωB97M-V in C-PCM": 120.9}, {"member": "Si(SiH₃)(SnH₃)(OH)–SiH₃", "ωB97M-V": 115.9, "PBE0-D3(BJ)": 116.2, "r²SCAN-D4": 113.5, "LC-ωPBE-D3(BJ)": 129.1, "ωB97M-V in C-PCM": 128.4}, {"member": "Si(SiH₃)(CH₃)(OH)–SiH₃", "ωB97M-V": 106.0, "PBE0-D3(BJ)": 105.6, "r²SCAN-D4": 103.5, "LC-ωPBE-D3(BJ)": 119.9, "CCSD(T)": 120.5, "ωB97M-V in C-PCM": 115.8}, {"member": "Si(SiH₃)(NH₂)(OH)–SiH₃", "ωB97M-V": 72.7, "PBE0-D3(BJ)": 63.8, "r²SCAN-D4": 56.8, "LC-ωPBE-D3(BJ)": 66.7, "CCSD(T)": 83.1, "ωB97M-V in C-PCM": 77.3}, {"member": "Si(OSiH₃)(SiH₃)(OH)–SiH₃", "ωB97M-V": 87.7, "PBE0-D3(BJ)": 82.4, "r²SCAN-D4": 77.5, "LC-ωPBE-D3(BJ)": 97.4, "ωB97M-V in C-PCM": 97.6}, {"member": "Si(BH₃⁻)(SiH₃)(OH)–SiH₃", "ωB97M-V": 110.2, "PBE0-D3(BJ)": 114.2, "r²SCAN-D4": 113.3, "LC-ωPBE-D3(BJ)": 126.5, "CCSD(T)": 124.7, "ωB97M-V in C-PCM": 111.8}, {"member": "Si(SiH₃)(PH₂)(OH)–SiH₃", "ωB97M-V": 108.9, "PBE0-D3(BJ)": 105.1, "r²SCAN-D4": 104.0, "LC-ωPBE-D3(BJ)": 121.5, "CCSD(T)": 122.5, "ωB97M-V in C-PCM": 117.7}, {"member": "Si(AsH₂)(SiH₃)(OH)–SiH₃", "ωB97M-V": 109.0, "PBE0-D3(BJ)": 107.6, "r²SCAN-D4": 105.9, "LC-ωPBE-D3(BJ)": 122.4, "ωB97M-V in C-PCM": 119.9}], "agreement": {"margin": 4.0, "all methods": {"on_each_member's_sign": {"agree": 9, "disagree": 0}, "on_each_pair's_order": {"agree": 20, "disagree": 3, "too_close_to_tell": 13}}, "PBE0-D3(BJ) against ωB97M-V": {"on_each_member's_sign": {"agree": 9, "disagree": 0}, "on_each_pair's_order": {"agree": 22, "disagree": 0, "too_close_to_tell": 14}, "mean_difference": -1.63, "mean_absolute_difference_as_percent_of_the_mean_size": 2.8, "mean_absolute_difference_in_changes_between_members_as_percent_of_their_mean_size": 32.2}, "r²SCAN-D4 against ωB97M-V": {"on_each_member's_sign": {"agree": 9, "disagree": 0}, "on_each_pair's_order": {"agree": 22, "disagree": 0, "too_close_to_tell": 14}, "mean_difference": -4.5, "mean_absolute_difference_as_percent_of_the_mean_size": 5.1, "mean_absolute_difference_in_changes_between_members_as_percent_of_their_mean_size": 44.2}, "LC-ωPBE-D3(BJ) against ωB97M-V": {"on_each_member's_sign": {"agree": 9, "disagree": 0}, "on_each_pair's_order": {"agree": 22, "disagree": 0, "too_close_to_tell": 14}, "mean_difference": 11.4, "mean_absolute_difference_as_percent_of_the_mean_size": 12.4, "mean_absolute_difference_in_changes_between_members_as_percent_of_their_mean_size": 43.3}, "ωB97M-V in C-PCM against ωB97M-V": {"on_each_member's_sign": {"agree": 9, "disagree": 0}, "on_each_pair's_order": {"agree": 21, "disagree": 0, "too_close_to_tell": 15}, "mean_difference": 9.04, "mean_absolute_difference_as_percent_of_the_mean_size": 8.8, "mean_absolute_difference_in_changes_between_members_as_percent_of_their_mean_size": 29.4}, "CCSD(T) against ωB97M-V": {"on_each_member's_sign": {"agree": 5, "disagree": 0}, "on_each_pair's_order": {"agree": 6, "disagree": 0, "too_close_to_tell": 4}, "mean_difference": 13.4, "mean_absolute_difference_as_percent_of_the_mean_size": 13.3, "mean_absolute_difference_in_changes_between_members_as_percent_of_their_mean_size": 11.5}}}, {"quantity": "the free energy of the whole reaction with the neutral reagent, between separate molecules with no explicit water at 25 °C, in kJ/mol", "methods_and_checks": ["Each cluster is a free molecule, whose name gives the bond that breaks after a dash, or as atoms 1 and 2 of its SMILES, and one step's rate isn't a film's etch rate. The functionals' values are def2-TZVPD single points by PySCF 2.15.1, in SMD water unless another continuum is named, on B3LYP-D4's structures, which a learned potential proposed, and with B3LYP-D4's vibrations. Any CCSD(T) is Psi4 1.11's DLPNO, with MP2's correction to the basis limit and ωB97M-V's solvation. The separate reactants are the cluster alone, and the etchant with its waters, each at 1 mol/L but for water, which is pure.", "Against eight measured equilibria, ωB97M-V's net reactions are 28 kJ/mol (109%) too favourable for the four in which HF replaces a borate's OH, and 6 (47%) off on average for the rest."], "members": [{"member": "Si(SiH₃)₂(OH)–SiH₃", "ωB97M-V": -99.7, "PBE0-D3(BJ)": -76.8, "r²SCAN-D4": -91.1, "LC-ωPBE-D3(BJ)": -84.8, "CCSD(T)": -93.1, "ωB97M-V in C-PCM": -104.0}, {"member": "Si(GeH₃)(SiH₃)(OH)–SiH₃", "ωB97M-V": -101.6, "PBE0-D3(BJ)": -78.7, "r²SCAN-D4": -93.1, "LC-ωPBE-D3(BJ)": -86.8, "CCSD(T)": -95.2, "ωB97M-V in C-PCM": -105.8}, {"member": "Si(SiH₃)(SnH₃)(OH)–SiH₃", "ωB97M-V": -98.1, "PBE0-D3(BJ)": -75.1, "r²SCAN-D4": -89.5, "LC-ωPBE-D3(BJ)": -83.1, "CCSD(T)": -90.7, "ωB97M-V in C-PCM": -102.5}, {"member": "Si(SiH₃)(CH₃)(OH)–SiH₃", "ωB97M-V": -117.0, "PBE0-D3(BJ)": -94.6, "r²SCAN-D4": -109.6, "LC-ωPBE-D3(BJ)": -102.3, "CCSD(T)": -110.5, "ωB97M-V in C-PCM": -121.1}, {"member": "Si(SiH₃)(NH₂)(OH)–SiH₃", "ωB97M-V": -121.1, "PBE0-D3(BJ)": -100.2, "r²SCAN-D4": -116.6, "LC-ωPBE-D3(BJ)": -105.9, "CCSD(T)": -115.7, "ωB97M-V in C-PCM": -125.4}, {"member": "Si(OSiH₃)(SiH₃)(OH)–SiH₃", "ωB97M-V": -128.5, "PBE0-D3(BJ)": -106.6, "r²SCAN-D4": -122.4, "LC-ωPBE-D3(BJ)": -113.3, "CCSD(T)": -123.3, "ωB97M-V in C-PCM": -133.1}, {"member": "Si(BH₃⁻)(SiH₃)(OH)–SiH₃", "ωB97M-V": -102.6, "PBE0-D3(BJ)": -80.0, "r²SCAN-D4": -93.3, "LC-ωPBE-D3(BJ)": -88.9, "CCSD(T)": -95.8, "ωB97M-V in C-PCM": -104.9}, {"member": "Si(SiH₃)(PH₂)(OH)–SiH₃", "ωB97M-V": -107.1, "PBE0-D3(BJ)": -84.5, "r²SCAN-D4": -99.3, "LC-ωPBE-D3(BJ)": -92.3, "CCSD(T)": -100.8, "ωB97M-V in C-PCM": -111.3}, {"member": "Si(AsH₂)(SiH₃)(OH)–SiH₃", "ωB97M-V": -105.9, "PBE0-D3(BJ)": -82.8, "r²SCAN-D4": -97.8, "LC-ωPBE-D3(BJ)": -91.2, "CCSD(T)": -98.9, "ωB97M-V in C-PCM": -110.7}], "agreement": {"margin": 4.0, "all methods": {"on_each_member's_sign": {"agree": 9, "disagree": 0}, "on_each_pair's_order": {"agree": 25, "disagree": 0, "too_close_to_tell": 11}}, "PBE0-D3(BJ) against ωB97M-V": {"on_each_member's_sign": {"agree": 9, "disagree": 0}, "on_each_pair's_order": {"agree": 29, "disagree": 0, "too_close_to_tell": 7}, "mean_difference": 22.5, "mean_absolute_difference_as_percent_of_the_mean_size": 20.6, "mean_absolute_difference_in_changes_between_members_as_percent_of_their_mean_size": 6.1}, "r²SCAN-D4 against ωB97M-V": {"on_each_member's_sign": {"agree": 9, "disagree": 0}, "on_each_pair's_order": {"agree": 28, "disagree": 0, "too_close_to_tell": 8}, "mean_difference": 7.66, "mean_absolute_difference_as_percent_of_the_mean_size": 7.0, "mean_absolute_difference_in_changes_between_members_as_percent_of_their_mean_size": 13.5}, "LC-ωPBE-D3(BJ) against ωB97M-V": {"on_each_member's_sign": {"agree": 9, "disagree": 0}, "on_each_pair's_order": {"agree": 27, "disagree": 0, "too_close_to_tell": 9}, "mean_difference": 14.8, "mean_absolute_difference_as_percent_of_the_mean_size": 13.5, "mean_absolute_difference_in_changes_between_members_as_percent_of_their_mean_size": 3.7}, "CCSD(T) against ωB97M-V": {"on_each_member's_sign": {"agree": 9, "disagree": 0}, "on_each_pair's_order": {"agree": 28, "disagree": 0, "too_close_to_tell": 8}, "mean_difference": 6.4, "mean_absolute_difference_as_percent_of_the_mean_size": 5.9, "mean_absolute_difference_in_changes_between_members_as_percent_of_their_mean_size": 6.7}, "ωB97M-V in C-PCM against ωB97M-V": {"on_each_member's_sign": {"agree": 9, "disagree": 0}, "on_each_pair's_order": {"agree": 28, "disagree": 0, "too_close_to_tell": 8}, "mean_difference": -4.13, "mean_absolute_difference_as_percent_of_the_mean_size": 3.8, "mean_absolute_difference_in_changes_between_members_as_percent_of_their_mean_size": 5.4}}}]}